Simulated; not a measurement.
{"material": "amorphous SiO₂/largely crystalline HfO₂ with an oxide layer of 75% Nb and 25% Sc", "family": "dipole layers between amorphous silica and largely crystalline hafnia", "design": {"dopant": "Sc", "codopant": "Nb", "share": 75}, "added_cations_1e14_per_cm2": {"Nb": 5.44, "Sc": 1.81}, "method": "Learned potentials made this structure. NEP89 quenched the two films, and PET-MAD relaxed them, and then, with every mass set to 25 u, melted the middle of the stack at 5000 K, held it at 3200 K for 4.5 ps, cooled it to 1400 K in 9 ps and then to 100 K, and relaxed it. r²SCAN at 500 eV (PAW, Γ point, dipole correction) then relaxed it for up to 12 steps, towards 0.12 eV/Å. Atoms tagged 0 stayed where the potentials put them, and those tagged 2 moved as one body. The undoped stacks' and crystalline oxides' values were calculated beforehand in the DFT code, with the same PAW files. A threshold shift is the vacuum step of a blank, which is the same stack with a layer of HfO₂, less this stack's.", "check_against_measurements": "This method missed its check: for six elements, differences between mean shifts were 0.32 V off, where 0.25 was allowed and predicting no change gives 0.44. That supports a large change's direction, and not its size. The other quantities are unchecked. No measured shift was compared for Nb. Measured with Sc alone, in other stacks: −0.05 V for a whole film of its oxide, with fixed charge taken out (Adachi et al., ECS Transactions 11(4), 157, 2007).", "limits": "There is no silicon channel, gate metal or fixed charge, and the layer was put at the interface by hand. The potentials have no explicit long-range electrostatics. PET-MAD's energies favour large dipoles more than r²SCAN's do, so it probably exaggerates differences between layers. The slab's free faces can set its gap. The melt's height is fixed by an assumed volume for each oxide, which the added thickness mostly repeats.", "note": "This is one small glass. Its step scatters from glass to glass by 0.6 to 1.2 V, depending on the layer, so only the mean of many is a prediction. A state's shares are as the DFT code divides it among the atoms, and another division would give other shares.", "zero_of_the_shifts": "The blank only adds HfO₂ to HfO₂, which should shift nothing, yet its vacuum step lies 0.26 ± 0.05 V from that of the stack with no layer, for an unknown cause. So the zero of these shifts is unsure by about that much, and those from the blank were mostly more negative than the measured ones. This layer's mean shift is negative from the blank and positive from the stack with no layer, so the calculation doesn't show which way it moves a threshold.", "threshold_shift_of_all_cells_V": {"mean": -0.205, "standard_error": 0.066, "cells": 126, "mean_from_the_stack_with_no_layer": 0.056}, "r2SCAN": {"vacuum_step_hafnia_less_silica_eV": -0.772, "slab_gap_eV": 3.284, "highest_filled_state_shares": {"Si": 0.0, "O": 0.95, "Hf": 0.05, "Sc": 0.0, "Nb": 0.0}, "lowest_empty_state_shares": {"Si": 0.01, "O": 0.32, "Hf": 0.01, "Sc": 0.03, "Nb": 0.63}, "threshold_shift_V": -1.007, "largest_force_left_eV_per_angstrom": 0.064, "dopants": {"Nb": {"effective_coordination_number": 4.35, "oxygen_bond_angstrom": 1.894, "share_of_its_oxygens_on_Si": 0.23, "share_of_its_oxygens_on_Hf": 0.41}, "Sc": {"effective_coordination_number": 5.19, "oxygen_bond_angstrom": 2.108, "share_of_its_oxygens_on_Si": 0.18, "share_of_its_oxygens_on_Hf": 0.45}}, "Si_O_Si_bridges": 45, "oxygens_on_one_Si": 6, "O_O_bonds": 0}, "structure_from_the_learned_potentials": {"cell_angstrom": [10.5, 10.5, 30.0], "elements": "Si O O Si O O O O O O O O O O Si O O O O Si O Si O Si O O O Si O O Si O Si Si O O O O O Si O O Si Si Si Si Si O O O O O O Si Si O O O Si Si Si Si O O O O O O Si Si O O O O O Hf O O Hf Hf O O O Hf Hf O Hf O Hf O O Hf O O O O O O O O O O Hf Hf O Hf O Hf Hf Hf O O Hf O O O O O O O O Hf O O O O O O Hf O O Hf O Hf Hf O Hf O Hf Hf Hf O O O O O O O O Sc Nb O O O O Nb O Sc O O Nb O O O O Nb Nb O Nb O", "tags": "01100000110010110111111101010010011001101110101111100110110000110000011012222112121222122211122222122121112111112111221112112121122211112221212211111111111111111111111111", "positions_angstrom": [[5.218, 5.362, 8.228], [0.73, 8.504, 10.398], [10.228, 1.856, 9.57], [4.324, 3.213, 6.34], [1.137, 1.319, 6.155], [6.629, 0.207, 6.358], [0.399, 10.289, 8.309], [4.559, 6.758, 7.669], [2.307, 5.027, 12.46], [2.322, 9.717, 13.392], [2.836, 3.386, 5.698], [2.194, 7.564, 6.885], [9.847, 0.51, 13.308], [7.838, 1.337, 8.475], [0.952, 2.958, 9.484], [9.548, 6.638, 10.353], [4.456, 1.588, 6.468], [8.426, 0.887, 11.177], [5.518, 5.481, 9.812], [0.066, 1.794, 14.036], [8.013, 4.655, 10.014], [4.445, 9.803, 9.684], [3.387, 10.215, 10.884], [5.333, 2.632, 12.59], [0.028, 6.51, 5.737], [7.269, 10.023, 12.986], [10.154, 7.907, 7.89], [10.271, 7.646, 11.434], [5.563, 3.87, 5.463], [4.366, 4.037, 7.762], [2.278, 3.401, 12.263], [4.326, 9.26, 6.517], [7.028, 4.199, 6.165], [9.418, 5.264, 9.436], [9.272, 8.762, 12.066], [3.38, 8.829, 8.881], [7.637, 2.713, 6.373], [5.787, 9.442, 10.611], [5.482, 1.117, 12.083], [1.472, 2.885, 6.434], [2.948, 7.639, 11.736], [6.853, 5.923, 12.156], [5.852, 10.063, 12.126], [0.607, 7.782, 6.567], [2.223, 6.622, 12.819], [0.201, 0.11, 6.688], [8.784, 10.287, 12.334], [2.864, 7.122, 14.24], [9.323, 2.774, 14.447], [7.303, 7.836, 14.405], [4.724, 9.179, 12.914], [1.792, 2.91, 8.025], [9.182, 0.542, 6.377], [6.645, 4.935, 10.87], [8.912, 0.855, 9.616], [9.522, 5.233, 7.786], [6.065, 3.555, 11.488], [2.029, 2.898, 10.717], [10.381, 8.952, 9.122], [7.81, 1.194, 6.873], [5.103, 0.162, 6.91], [3.623, 8.076, 7.456], [0.215, 4.373, 9.802], [4.067, 4.427, 17.059], [5.194, 0.178, 8.517], [0.514, 9.245, 5.853], [6.644, 5.122, 7.46], [0.252, 3.848, 5.961], [9.777, 5.136, 6.199], [3.194, 9.206, 12.16], [1.126, 2.654, 13.159], [8.309, 4.967, 5.478], [1.947, 9.509, 18.914], [5.408, 8.476, 22.712], [5.409, 5.756, 22.528], [1.911, 7.011, 24.109], [1.91, 5.757, 22.528], [5.558, 7.421, 18.837], [8.854, 6.022, 20.431], [5.406, 1.756, 24.101], [7.069, 9.882, 20.853], [3.656, 0.462, 24.466], [0.143, 7.134, 20.646], [7.157, 9.593, 22.998], [0.158, 4.348, 23.015], [1.905, 3.231, 22.719], [3.852, 8.565, 18.66], [7.155, 2.903, 24.535], [8.905, 1.756, 24.103], [8.908, 3.234, 22.722], [8.726, 4.764, 18.803], [3.926, 3.59, 19.03], [0.232, 1.827, 20.686], [7.157, 8.157, 24.531], [1.901, 0.507, 22.514], [8.912, 5.762, 22.534], [8.905, 0.509, 22.515], [1.91, 8.478, 22.711], [6.099, 6.207, 16.174], [0.156, 2.902, 24.537], [5.406, 0.505, 22.513], [1.946, 4.347, 18.947], [3.658, 4.346, 23.008], [1.904, 0.55, 20.374], [0.078, 4.575, 20.779], [5.404, 6.132, 20.431], [3.66, 8.159, 24.53], [1.801, 5.908, 20.334], [7.178, 3.297, 19.243], [0.098, 3.206, 19.175], [5.357, 9.927, 18.82], [3.719, 4.681, 20.811], [5.409, 7.009, 24.11], [0.107, 9.365, 17.098], [5.626, 4.751, 19.024], [5.464, 2.228, 18.803], [7.155, 0.461, 24.47], [3.661, 5.714, 24.482], [7.11, 1.864, 20.687], [8.77, 7.335, 18.778], [4.846, 5.485, 14.167], [3.659, 9.594, 22.994], [7.24, 4.594, 20.91], [0.11, 3.756, 17.185], [7.159, 5.714, 24.488], [8.886, 9.866, 19.046], [8.909, 8.48, 22.72], [0.172, 9.799, 20.825], [8.899, 0.768, 20.456], [5.408, 3.23, 22.716], [0.166, 5.715, 24.491], [1.905, 1.756, 24.102], [7.168, 7.181, 20.735], [5.308, 0.772, 20.348], [7.165, 8.659, 19.198], [5.271, 9.706, 15.411], [0.16, 9.596, 22.996], [0.153, 0.461, 24.471], [8.911, 7.012, 24.116], [10.49, 8.543, 19.103], [7.158, 4.348, 23.013], [3.675, 9.91, 20.848], [3.656, 2.903, 24.531], [0.163, 8.158, 24.53], [7.334, 8.868, 17.067], [7.823, 4.871, 14.777], [8.987, 9.696, 9.531], [7.362, 3.502, 16.919], [1.148, 6.765, 18.403], [7.927, 5.598, 16.973], [4.057, 5.861, 15.941], [2.087, 5.371, 15.792], [3.712, 7.582, 16.785], [3.754, 2.918, 12.74], [0.72, 1.255, 15.415], [7.026, 9.492, 15.434], [8.882, 2.155, 18.917], [3.408, 8.99, 14.939], [3.44, 7.142, 20.094], [1.324, 1.526, 18.436], [1.226, 0.281, 16.968], [3.45, 1.917, 20.214], [9.688, 6.22, 16.294], [2.869, 10.167, 16.471], [0.612, 6.943, 12.604], [0.715, 5.481, 16.989], [7.611, 2.744, 15.235], [6.132, 2.779, 14.024], [6.64, 6.094, 14.109], [7.649, 0.88, 15.531]]}, "structure_after_r2SCAN": {"cell_angstrom": [10.5, 10.5, 30.0], "elements": "Si O O Si O O O O O O O O O O Si O O O O Si O Si O Si O O O Si O O Si O Si Si O O O O O Si O O Si Si Si Si Si O O O O O O Si Si O O O Si Si Si Si O O O O O O Si Si O O O O O Hf O O Hf Hf O O O Hf Hf O Hf O Hf O O Hf O O O O O O O O O O Hf Hf O Hf O Hf Hf Hf O O Hf O O O O O O O O Hf O O O O O O Hf O O Hf O Hf Hf O Hf O Hf Hf Hf O O O O O O O O Sc Nb O O O O Nb O Sc O O Nb O O O O Nb Nb O Nb O", "tags": "01100000110010110111111101010010011001101110101111100110110000110000011012222112121222122211122222122121112111112111221112112121122211112221212211111111111111111111111111", "positions_angstrom": [[5.218, 5.362, 8.228], [0.688, 8.446, 10.396], [10.19, 1.824, 9.558], [4.324, 3.213, 6.34], [1.137, 1.319, 6.155], [6.629, 0.207, 6.358], [0.399, 10.289, 8.309], [4.559, 6.758, 7.669], [2.249, 4.849, 12.314], [2.28, 9.462, 13.32], [2.836, 3.386, 5.698], [2.194, 7.564, 6.885], [9.852, 0.329, 13.223], [7.838, 1.337, 8.475], [0.93, 2.9, 9.46], [9.491, 6.554, 10.312], [4.456, 1.588, 6.468], [8.379, 0.816, 11.176], [5.512, 5.438, 9.802], [0.028, 1.632, 13.952], [8.0, 4.512, 9.962], [4.454, 9.776, 9.668], [3.385, 10.12, 10.882], [5.288, 2.46, 12.458], [0.028, 6.51, 5.737], [7.225, 9.876, 12.926], [10.154, 7.907, 7.89], [10.224, 7.54, 11.389], [5.563, 3.87, 5.463], [4.366, 4.037, 7.762], [2.246, 3.224, 12.189], [4.326, 9.26, 6.517], [7.028, 4.199, 6.165], [9.392, 5.176, 9.423], [9.198, 8.625, 12.017], [3.38, 8.829, 8.881], [7.637, 2.713, 6.373], [5.793, 9.308, 10.526], [5.439, 0.935, 11.987], [1.472, 2.885, 6.434], [2.906, 7.467, 11.598], [6.823, 5.689, 12.114], [5.818, 9.888, 12.057], [0.607, 7.782, 6.567], [2.181, 6.435, 12.666], [0.201, 0.11, 6.688], [8.739, 10.159, 12.282], [2.868, 6.863, 14.08], [9.267, 2.577, 14.348], [6.988, 7.666, 14.288], [4.703, 8.954, 12.793], [1.792, 2.91, 8.025], [9.182, 0.542, 6.377], [6.616, 4.763, 10.806], [8.88, 0.832, 9.622], [9.522, 5.233, 7.786], [5.983, 3.358, 11.309], [2.016, 2.736, 10.648], [10.381, 8.952, 9.122], [7.81, 1.194, 6.873], [5.103, 0.162, 6.91], [3.623, 8.076, 7.456], [0.208, 4.316, 9.794], [3.72, 4.102, 16.775], [5.194, 0.178, 8.517], [0.514, 9.245, 5.853], [6.644, 5.122, 7.46], [0.252, 3.848, 5.961], [9.777, 5.136, 6.199], [3.173, 9.017, 12.078], [1.087, 2.492, 13.077], [8.309, 4.967, 5.478], [1.483, 9.283, 18.72], [4.963, 8.242, 22.463], [4.964, 5.523, 22.278], [1.466, 6.777, 23.86], [1.466, 5.524, 22.278], [5.11, 7.192, 18.616], [8.424, 5.77, 20.212], [4.961, 1.522, 23.852], [6.625, 9.644, 20.613], [3.211, 0.229, 24.216], [-0.309, 6.902, 20.386], [6.712, 9.36, 22.749], [-0.286, 4.115, 22.766], [1.46, 2.997, 22.47], [3.431, 8.345, 18.366], [6.71, 2.669, 24.286], [8.46, 1.522, 23.854], [8.463, 3.0, 22.473], [8.4, 4.475, 18.62], [3.504, 3.346, 18.76], [-0.207, 1.599, 20.437], [6.712, 7.924, 24.282], [1.456, 0.273, 22.265], [8.467, 5.528, 22.284], [8.46, 0.275, 22.265], [1.465, 8.244, 22.462], [5.85, 5.959, 16.016], [-0.289, 2.668, 24.288], [4.961, 0.271, 22.264], [1.512, 4.17, 18.623], [3.213, 4.112, 22.759], [1.468, 0.33, 20.158], [-0.314, 4.338, 20.541], [4.934, 5.907, 20.19], [3.215, 7.925, 24.281], [1.384, 5.69, 20.086], [6.749, 3.047, 18.997], [-0.357, 2.976, 18.922], [4.938, 9.686, 18.578], [3.249, 4.445, 20.548], [4.964, 6.776, 23.861], [-0.277, 9.201, 16.845], [5.18, 4.511, 18.807], [5.035, 1.99, 18.55], [6.71, 0.227, 24.221], [3.216, 5.48, 24.233], [6.677, 1.615, 20.427], [8.314, 7.021, 18.489], [4.722, 5.139, 13.978], [3.214, 9.36, 22.745], [6.827, 4.34, 20.659], [-0.281, 3.524, 16.92], [6.714, 5.481, 24.239], [8.458, 9.572, 18.828], [8.464, 8.246, 22.471], [-0.269, 9.565, 20.584], [8.471, 0.512, 20.206], [4.964, 2.996, 22.467], [-0.279, 5.481, 24.242], [1.46, 1.522, 23.853], [6.736, 6.929, 20.491], [4.87, 0.535, 20.1], [6.715, 8.402, 18.986], [5.097, 9.699, 15.218], [-0.285, 9.362, 22.747], [-0.292, 0.227, 24.222], [8.466, 6.779, 23.867], [10.07, 8.293, 18.852], [6.713, 4.114, 22.764], [3.242, 9.692, 20.604], [3.211, 2.67, 24.282], [-0.282, 7.925, 24.28], [6.974, 8.634, 16.889], [7.731, 4.697, 14.699], [8.978, 9.676, 9.515], [7.06, 3.31, 16.756], [0.826, 6.589, 18.174], [7.735, 5.479, 16.881], [3.826, 5.555, 15.672], [1.806, 5.149, 15.523], [3.482, 7.262, 16.549], [3.713, 2.73, 12.662], [0.74, 1.038, 15.28], [6.836, 9.361, 15.287], [8.459, 1.89, 18.673], [3.326, 8.741, 14.881], [3.01, 6.922, 19.865], [0.933, 1.29, 18.207], [1.0, -0.027, 16.831], [3.018, 1.689, 19.96], [9.49, 6.062, 16.158], [2.682, 9.709, 16.534], [0.577, 6.798, 12.522], [0.49, 5.209, 16.784], [7.529, 2.576, 15.125], [6.113, 2.612, 13.862], [6.488, 5.866, 14.037], [7.533, 0.717, 15.443]]}, "run_times": ["melt and quench of 2 cells with the learned potential PET-MAD, 64 runs (170 atoms): 2,147 to 6,907 s each on 4 vCPUs (AMD EPYC, Intel Xeon).", "r²SCAN relaxation, 126 runs (170 atoms): 148 to 974 s each on 16 vCPUs (AMD EPYC, Intel Xeon).", "HSE06 single point, 4 runs (170 atoms): 543 to 800 s each on 16 vCPUs (AMD EPYC, Intel Xeon)."]}